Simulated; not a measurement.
{"formula": "Ba3SnS4", "space_group": "Pm-3m", "property": "Bader charges", "method": {"name": "r²SCAN+rVV10, with Bader's analysis of the density", "program": "our DFT code", "known_error": "In our tests on over 100 crystals, our DFT code's and VASP's mean charges of an element differed by 0.01 e in the median, and by about 0.3 e at most, in perchlorates, where our DFT code's match a calculation with all the electrons."}, "notes": ["Sites are numbered by element in the order of the structure's list, and are given only where an element's atoms differ by 0.05 e or more.", "A Bader charge is not an oxidation state: in a salt it's usually smaller, and in an alloy it also counts how the atoms share the space.", "Our own script averages the atoms' charges, and gives any maximum of the density on a bond between two like atoms of a non-metal or metalloid to those atoms.", "The values leave out spin–orbit coupling.", "The remaining notes are on the crystal's structure and ground state.", "With spin–orbit coupling a gap in r²SCAN+rVV10 is usually too narrow, so it needn't be nearer the real one than the gap without."], "caution": "The crystal's structure or ground state is in some doubt; see the notes after the results.", "values": {"mean_charges_e": {"Ba": 1.46, "Sn": 0.96, "S": -1.33}, "charges_of_unlike_sites_e": {"S1": -1.44, "S2": -1.3}, "mean_basin_volumes_Å3": {"Ba": 26.6, "Sn": 28.1, "S": 34.5}}, "structure": {"cell": {"a": 6.264}, "sites": [["Ba", "3c", 0, 0.5, 0.5], ["Sn", "1a", 0, 0, 0], ["S", "1b", 0.5, 0.5, 0.5], ["S", "3d", 0.5, 0, 0]], "relaxed_in": "r²SCAN+rVV10", "starting_structure": "a calculated one from the Materials Project"}, "ground_state": {"method": "r²SCAN+rVV10", "program": "our DFT code", "energy_above_hull_meV_per_atom": 85, "magnetic_order": "none"}, "notes_on_the_results": {"notes": ["The remaining notes are on the crystal's structure and ground state.", "Another structure of this formula, one from OQMD in space group Pmm2, lies 33 meV per atom below the crystal.", "At its size, the gap in r²SCAN+rVV10 is typically 20 to 40% too narrow, by our tests, and can be under half the real one."]}, "run_times": {"this_property": ["Our DFT code, r²SCAN+rVV10 single point with Bader charges (8 atoms, 256 k-points): 15 s on 4 vCPUs (Intel Xeon)."]}}